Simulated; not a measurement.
{"formula": "SrAu5Si2Bi", "space_group": "P4/mmm", "property": "orbital make-up of the electronic states", "method": {"name": "r²SCAN, with Löwdin's projections of the states", "program": "our DFT code", "known_error": "In our tests on 61 crystals, our DFT code and VASP agreed within 0.05 eV on a centre and 1 point on a share nine times in ten, but another choice of orbitals often changes a share by 10 to 60% of itself, and typically moves a centre by 0.1 eV, or by 0.3 for an early metal's d and 0.7 for a metal's p."}, "notes": ["Our DFT code projects the states on free atoms' orbitals, made orthogonal by Löwdin's method, and our own script averages over energy, so counts and shares are approximate.", "A shell's centre is the mean energy of the middle 80% of its filled states, over all its element's atoms, and its marks are the means around their 10% and 90% points. Its count includes its share of the bonds, so a formally empty shell has one too.", "Energies are from the Fermi level, and states are counted down to −12 eV, or −17 for Si 3p, Bi 6s and Bi 6p. A shell may have gaps between its marks, so its centre is a mean and needn't be a level. Weight in a distant band can pull a mark far out, and the centre too.", "Densities of states are of both spins, and are converged to about 5%, except beside narrow peaks and in dips. Those at the Fermi level are averaged over about 0.1 eV, so beside a steep edge they take in its tail.", "The rest of the states lies in shells that aren't named, such as most elements' outer s, or in no orbital, as between the atoms. Most metals' empty p shells aren't projected on, so their neighbours' counts and shares take in part of that weight.", "The empty d shell of Sr is projected on for the shares, and not for the counts.", "The d shell of Sr is wide enough to take in part of the neighbours' states, so its weight at the Fermi level can be too high.", "These states are calculated without spin–orbit coupling, which would split Au 5d and Bi 6p."], "structure": {"cell": {"a": 4.622, "c": 10.041}, "sites": [["Sr", "1a", 0, 0, 0], ["Au", "1c", 0.5, 0.5, 0], ["Au", "4i", 0, 0.5, 0.3097], ["Si", "2h", 0.5, 0.5, 0.2352], ["Bi", "1b", 0, 0, 0.5]], "relaxed_in": "r²SCAN", "starting_structure": "a calculated one from the Alexandria database"}, "values": {"filled_shells": {"Au 5d": {"electrons_per_atom": 9.7, "centre_eV": -4.94, "lower_mark_eV": -6.3, "upper_mark_eV": -3.6}, "Si 3p": {"electrons_per_atom": 3.3, "centre_eV": -3.66, "lower_mark_eV": -6.9, "upper_mark_eV": -0.6}, "Bi 6s": {"electrons_per_atom": 1.9, "centre_eV": -11.21, "lower_mark_eV": -12.2, "upper_mark_eV": -3.9}, "Bi 6p": {"electrons_per_atom": 3.3, "centre_eV": -3.57, "lower_mark_eV": -6.2, "upper_mark_eV": -0.5}}, "states_at_the_fermi_level_per_eV_per_atom": 0.36, "mean_states_per_eV_per_atom_in_ranges_from_the_fermi_level": {"−1.5 to 0 eV": 0.35, "−0.3 to 0 eV": 0.36, "0 to 0.3 eV": 0.32, "0 to 1.5 eV": 0.36}, "shares_at_the_fermi_level_percent": {"Si 3p": 27, "Bi 6p": 24, "Au 5d": 15, "Sr 4d": 12, "the rest": 22}, "states_at_the_fermi_level_per_eV_per_atom_of_its_element": {"Sr 4d": 0.39, "Au 5d": 0.098, "Si 3p": 0.44, "Bi 6s": 0.008, "Bi 6p": 0.77}}, "ground_state": {"method": "r²SCAN", "program": "our DFT code", "energy_above_hull_meV_per_atom": 112, "magnetic_order": "none"}, "notes_on_the_results": {"notes": ["Within 1.5 eV of the Fermi level the density of states, per eV and atom and averaged over about 0.1 eV, is highest (0.52) at +1.35 eV. Within 1.5 eV of the Fermi level it is lowest (0.28) at +0.85 eV."]}, "run_times": {"this_property": ["Our DFT code, r²SCAN single point with density of states, 2 runs (9 atoms, 256 k-points, 1,372-point k-mesh for the density of states): 11 to 12 s each on 16 vCPUs (AMD EPYC).", "Of these, the runs added for the analysis of the shells (methods run: r²SCAN) used 2.9 vCPU-minutes.", "Of these, the runs added for the analysis of the Fermi level (methods run: r²SCAN) used 3.2 vCPU-minutes.", "A calculation may also rest on runs that weren't added for it."]}}